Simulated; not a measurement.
{"series": "Ni in place of Al at the grain boundaries of CuAl2 (θ phase)", "what_changes": "the boundary", "about": "These values are gathered from the members' own records, and the series may have further members that aren't given here. A pair of members is compared in the methods that have both. The methods disagree on it if two put it in opposite orders, each by more than any stated margin, and it's otherwise too close to tell if one is within that margin. Signs are counted likewise. A percentage is null where the mean size is within the margin. Agreement between methods doesn't show that they're right.", "quantities": [{"quantity": "segregation energy, in eV: the guest's lowest form at the boundary less its lowest in the bulk, so negative where it's bound", "methods_and_checks": ["r²SCAN relaxations, from a learned potential's search, with the other methods as single points on those structures, scaled to their own lattices. They're at 0 K, with one guest in a small periodic cell. A guest is kept to its named sort of site, in the bulk too, though it may prefer another. In our tests on 6 cases in conducting compounds, twice the area moved the lowest segregation energy by 0.03 eV on average (3% of the mean size, and at most 0.05 eV), and the change in the work of separation by 0.02 eV on average (2% of the mean size, and at most 0.03 eV). Harder searches on other potentials found a form over 0.05 eV lower, in the bulk or at the boundary, in 1 of 20 random cases, and on the faces in 1 of 20. The wider cells were of NiAl, RuAl and TiN, the searches were in those, ZrN and TaN, and neither had a silicide or an antisite. Too few measurements could be compared to pass or fail our segregation energies in conducting compounds. Against the only one, a loosely measured free energy in NiAl, r²SCAN bound the guest too strongly, by 438% of the measured size."], "members": [{"member": "(101)[010] symmetric tilt boundary", "r²SCAN": -0.85, "PBEsol": -0.87, "RPBE": -0.83}, {"member": "(112)[1-10] symmetric tilt boundary", "r²SCAN": -1.05, "PBEsol": -1.0, "RPBE": -0.96}, {"member": "Σ5 (310)[001] symmetric tilt boundary", "r²SCAN": -0.95, "PBEsol": -0.94, "RPBE": -0.91}, {"member": "(211) twin boundary", "r²SCAN": -0.76, "PBEsol": -0.78, "RPBE": -0.71}], "agreement": {"margin": 0.05, "all methods": {"on_each_member's_sign": {"agree": 4, "disagree": 0}, "on_each_pair's_order": {"agree": 5, "disagree": 0, "too_close_to_tell": 1}}, "PBEsol against r²SCAN": {"on_each_member's_sign": {"agree": 4, "disagree": 0}, "on_each_pair's_order": {"agree": 6, "disagree": 0}, "mean_difference": 0.005, "mean_absolute_difference_as_percent_of_the_mean_size": 2.8, "mean_absolute_difference_in_changes_between_members_as_percent_of_their_mean_size": 24.7}, "RPBE against r²SCAN": {"on_each_member's_sign": {"agree": 4, "disagree": 0}, "on_each_pair's_order": {"agree": 5, "disagree": 0, "too_close_to_tell": 1}, "mean_difference": 0.05, "mean_absolute_difference_as_percent_of_the_mean_size": 5.5, "mean_absolute_difference_in_changes_between_members_as_percent_of_their_mean_size": 22.7}}}, {"quantity": "change in the ideal work of separation, in eV for each guest, when the boundary is parted into two free faces, with the guest in its lowest form on or just under either face", "methods_and_checks": ["r²SCAN relaxations, from a learned potential's search, with the other methods as single points on those structures, scaled to their own lattices. They're at 0 K, with one guest in a small periodic cell. A guest is kept to its named sort of site, in the bulk too, though it may prefer another. In our tests on 6 cases in conducting compounds, twice the area moved the lowest segregation energy by 0.03 eV on average (3% of the mean size, and at most 0.05 eV), and the change in the work of separation by 0.02 eV on average (2% of the mean size, and at most 0.03 eV). Harder searches on other potentials found a form over 0.05 eV lower, in the bulk or at the boundary, in 1 of 20 random cases, and on the faces in 1 of 20. The wider cells were of NiAl, RuAl and TiN, the searches were in those, ZrN and TaN, and neither had a silicide or an antisite. Too few measurements could be compared to pass or fail our changes to cohesion in conducting compounds. r²SCAN had the right sign for 0 of 2 guests that mechanical tests find to strengthen NiAl's boundaries, or for 2 of 2 with the guest left where the cut finds it. No other compound was checked."], "members": [{"member": "(101)[010] symmetric tilt boundary", "r²SCAN": 0.7, "PBEsol": 0.7, "RPBE": 0.56}, {"member": "(112)[1-10] symmetric tilt boundary", "note": "Relaxed again without the guest, the host of the lowest form on the faces ends in another form, 0.10 eV below the clean parted cell in r²SCAN. The guest's energies there count from that host. If it takes that form only once the guest has gone, they're too high by as much. Relaxed again without the guest, the host of the form that the cut leaves ends in another form, 0.73 eV below the clean parted cell in r²SCAN. The guest's energies there count from that host. If it takes that form only once the guest has gone, they're too high by as much. So its faces are metastable, and the value of a guest that disturbs them is unsure by up to about 0.7 eV.", "r²SCAN": -0.21, "PBEsol": -0.25, "RPBE": -0.22}, {"member": "Σ5 (310)[001] symmetric tilt boundary", "r²SCAN": 0.44, "PBEsol": 0.42, "RPBE": 0.33}, {"member": "(211) twin boundary", "r²SCAN": 0.0, "PBEsol": 0.08, "RPBE": -0.06}], "agreement": {"margin": 0.05, "all methods": {"on_each_member's_sign": {"agree": 3, "disagree": 1}, "on_each_pair's_order": {"agree": 6, "disagree": 0}}, "PBEsol against r²SCAN": {"on_each_member's_sign": {"agree": 3, "disagree": 0, "too_close_to_tell": 1}, "on_each_pair's_order": {"agree": 6, "disagree": 0}, "mean_difference": 0.005, "mean_absolute_difference_as_percent_of_the_mean_size": 10.4, "mean_absolute_difference_in_changes_between_members_as_percent_of_their_mean_size": 12.0}, "RPBE against r²SCAN": {"on_each_member's_sign": {"agree": 3, "disagree": 0, "too_close_to_tell": 1}, "on_each_pair's_order": {"agree": 6, "disagree": 0}, "mean_difference": -0.08, "mean_absolute_difference_as_percent_of_the_mean_size": 23.7, "mean_absolute_difference_in_changes_between_members_as_percent_of_their_mean_size": 13.9}}}]}